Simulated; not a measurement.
{"formula": "MgBeO2", "space_group": "Pna2_1", "property": "point defect", "of": {"defect": "interstitial H"}, "method": {"name": "HSE06 supercell at one k-point, with the atoms held where r²SCAN left them after a search in PBEsol, and corrected for its size", "program": "VASP 6.6.1, with our DFT code for the band gap and the permittivities, and pydefect 0.10.1 for the correction", "known_error": "Hydrogen's levels were 0.09 eV from measured ones on average in eight semiconductors, though in wide gaps it came out deep where a shallow state is also seen."}, "notes": ["Charges from +1 to −1 were calculated, in a supercell of 128 atoms whose images lie 11.1 Å apart. There, at one mean-value k-point, away from Γ, VASP relaxed twelve defect structures with PBEsol, and then, with r²SCAN, the best at each charge that the defect held. A relaxation stops, often at its first step in the second functional, once it is predicted to gain under 4 meV more in the first or 8 meV in the second, and that gain is counted. One that runs out of steps may have up to 50 meV left. The size correction (after Kumagai and Oba) uses a static permittivity of 6.5 to 7.8 by axis.", "Only its likeliest places were calculated, so a lower one may have been missed. Only the nearest neighbours are listed, so longer bonds may be left out.", "The remaining notes are on the crystal's structure and ground state.", "The gap in r²SCAN is typically 20 to 30% too narrow, by our tests."], "caution": "Some of these results are doubtful; see the notes after them.", "structure": {"cell": {"a": 5.135, "b": 6.017, "c": 4.679}, "sites": [["Mg", "4a", 0.099, 0.1213, 0], ["Be", "4a", 0.0703, 0.6247, 0.0152], ["O", "4a", 0.0468, 0.5982, 0.3634], ["O", "4a", 0.1083, 0.1504, 0.4261]], "relaxed_in": "r²SCAN", "starting_structure": "a calculated one from the Alexandria database"}, "values": {"host_band_gap_eV": 6.55, "stable_charges": [1, -1], "transition_levels": [{"charges": "+1/-1", "above_valence_band_eV": 4.63, "below_conduction_band_eV": 1.93}]}, "ground_state": {"method": "r²SCAN", "program": "our DFT code", "energy_above_hull_meV_per_atom": 103, "magnetic_order": "none"}, "notes_on_the_results": {"notes": ["VASP then ran HSE06 on three of the defect's structures and on the perfect cell, with the atoms held. Those are the states that were stable in r²SCAN or might become so, and the hybrid hasn't tested any other charge. The valence-band top is the perfect cell's highest level, moved by r²SCAN's step from its k-point to the true top, and the gap of 6.6 eV is HSE06's by our DFT code.", "As the Fermi level rises through the gap, the defect's charge goes from +1 to −1. (+1/−1) lies 4.63 eV above the valence-band top and 1.93 eV below the conduction-band bottom. It takes more than one electron at once (negative U), and there the charge 0 lies 0.81 eV higher.", "Counting from the valence-band top, the study from r²SCAN's energies, in the same gap, has (+1/−1) at 4.59 eV.", "At a charge of +1, it has 1 O at 0.97 Å. At a charge of −1, it has 3 Mg at 1.69 to 2.05 Å and 1 Be at 1.99 Å.", "HSE06 often makes so wide a gap too narrow, by a few tenths of an eV or, in the widest, by over 2 eV, so levels may lie further from one edge or both than is given, and one just inside the true gap may be missed."]}, "run_times": {"this_property": ["Our DFT code, r²SCAN single point (16 atoms, 72 k-points): 13 s on 4 vCPUs (Intel Xeon).", "Our DFT code, HSE06 single point with band energies (16 atoms, 36 k-points, bands at 1 k-point): 20 s on 16 vCPUs (Intel Xeon).", "Our DFT code, r²SCAN single point with band energies (16 atoms, 180 k-points, bands at 4 k-points): 17 s on 4 vCPUs (Intel Xeon).", "Our DFT code, r²SCAN DFPT Γ-point phonons, permittivity and Born charges with their ground state (16 atoms, 72 k-points, further k-points of its own for the field's response): 23 s on 16 vCPUs (AMD EPYC).", "pydefect, finite-size charge corrections, 14 runs: 2 to 3 s each on 4 vCPUs, summing to 31 s.", "Its runs, timed or not, include those on the perfect crystal, and the semilocal search for the defect's structures."]}}